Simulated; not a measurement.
{"formula": "Sb(SO4)F3", "space_group": "P2_12_12_1", "property": "orbital make-up of the electronic states", "method": {"name": "r²SCAN+rVV10, with Löwdin's projections of the states", "program": "our DFT code", "known_error": "In our tests on 61 crystals, our DFT code and VASP agreed within 0.05 eV on a centre and 1 point on a share nine times in ten, but another choice of orbitals often changes a share by 10 to 60% of itself, and typically moves a centre by 0.1 eV, or by 0.3 for an early metal's d and 0.7 for a metal's p."}, "notes": ["Our DFT code projects the states on free atoms' orbitals, made orthogonal by Löwdin's method, and our own script averages over energy, so counts and shares are approximate.", "A shell's centre is the mean energy of the middle 80% of its filled states, over all its element's atoms, and its marks are the means around their 10% and 90% points. Its count includes its share of the bonds, so a formally empty shell has one too.", "What a shell has below the lowest energy that is counted, as in the 2s bands of N, O and F, is left out, so its count can be short.", "Energies are from the valence-band top, and states are counted down to −12 eV, or −17 for Sb 5s. A shell may have gaps between its marks, so its centre is a mean and needn't be a level. Weight in a distant band can pull a mark far out, and the centre too.", "The shares of the highest filled and the lowest empty state are means over any states that are degenerate with them. Those within 0.3 eV can differ, since a flatter band nearby can outweigh that state.", "The rest of the states lies in shells that aren't named, such as most elements' outer s, or in no orbital, as between the atoms.", "These states are calculated without spin–orbit coupling, which would split Sb 5p.", "The remaining notes are on the crystal's structure and ground state.", "The gap in r²SCAN+rVV10 is typically 20 to 30% too narrow, by our tests."], "caution": "The crystal's structure or ground state is in some doubt; see the notes after the results.", "values": {"filled_shells": {"Sb 5s": {"electrons_per_atom": 0.7, "centre_eV": -8.71, "lower_mark_eV": -10.9, "upper_mark_eV": -5.2}, "Sb 5p": {"electrons_per_atom": 1.0, "centre_eV": -5.58, "lower_mark_eV": -9.5, "upper_mark_eV": -3.0}, "S 3p": {"electrons_per_atom": 1.3, "centre_eV": -6.01, "lower_mark_eV": -8.7, "upper_mark_eV": -2.9}, "O 2p": {"electrons_per_atom": 4.8, "centre_eV": -2.74, "lower_mark_eV": -7.6, "upper_mark_eV": -0.2}, "F 2p": {"electrons_per_atom": 5.5, "centre_eV": -2.4, "lower_mark_eV": -4.6, "upper_mark_eV": -1.4}}, "shares_within_0.3_eV_of_the_valence_band_top_percent": {"O 2p": 94, "F 2p": 4, "S 3p": 1, "the rest": 2}, "shares_within_0.3_eV_of_the_conduction_band_bottom_percent": {"Sb 5s": 47, "F 2p": 25, "O 2p": 5, "S 3p": 4, "Sb 5p": 1, "the rest": 17}, "shares_of_the_highest_filled_state_percent": {"O 2p": 94, "F 2p": 3, "S 3p": 1, "the rest": 2}, "shares_of_the_lowest_empty_state_percent": {"Sb 5s": 48, "F 2p": 25, "S 3p": 4, "O 2p": 4, "Sb 5p": 1, "the rest": 18}}, "structure": {"cell": {"a": 5.706, "b": 8.361, "c": 10.012}, "sites": [["Sb", "4a", 0.2206, -0.0131, 0.5708], ["S", "4a", 0.0438, 0.8034, 0.8311], ["O", "4a", 0.1804, 0.2086, 0.6534], ["O", "4a", 0.0385, 0.923, 0.9445], ["O", "4a", 0.0085, 0.401, 0.7924], ["O", "4a", 0.2498, 0.2895, 0.3249], ["F", "4a", 0.0358, 1.04, 0.1906], ["F", "4a", 0.2401, 0.2141, -0.0061], ["F", "4a", 0.0309, 0.535, 1.0399]], "relaxed_in": "r²SCAN+rVV10", "starting_structure": "a calculated one from the Materials Project"}, "ground_state": {"method": "r²SCAN+rVV10", "program": "our DFT code", "energy_above_hull_meV_per_atom": 0, "magnetic_order": "none"}, "notes_on_the_results": {"notes": ["The remaining notes are on the crystal's structure and ground state.", "The crystal's relaxation moved far from the starting structure.", "The crystal's strongest bonds, judged by their lengths, formed chains before its relaxation, and now form a three-dimensional network."]}, "run_times": {"this_property": ["Our DFT code, r²SCAN+rVV10 single point with density of states (36 atoms, 45 k-points, 420-point k-mesh for the density of states): 2.0 min on 16 vCPUs (AMD EPYC)."]}}